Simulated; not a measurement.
{"formula": "ZrTiRu", "space_group": "P4/nmm", "property": "orbital make-up of the electronic states", "method": {"name": "r²SCAN, with Löwdin's projections of the states", "program": "our DFT code", "known_error": "In our tests on 61 crystals, our DFT code and VASP agreed within 0.05 eV on a centre and 1 point on a share nine times in ten, but another choice of orbitals often changes a share by 10 to 60% of itself, and typically moves a centre by 0.1 eV, or by 0.3 for an early metal's d and 0.7 for a metal's p."}, "notes": ["Our DFT code projects the states on free atoms' orbitals, made orthogonal by Löwdin's method, and our own script averages over energy, so counts and shares are approximate.", "A shell's centre is the mean energy of the middle 80% of its filled states, over all its element's atoms, and its marks are the means around their 10% and 90% points. Its count includes its share of the bonds, so a formally empty shell has one too.", "Energies are from the Fermi level, and states are counted down to −12 eV, or −17 for Zr 4d and Ti 3d. A shell may have gaps between its marks, so its centre is a mean and needn't be a level. Weight in a distant band can pull a mark far out, and the centre too.", "Densities of states are of both spins, and are converged to about 5%, except beside narrow peaks and in dips. Those at the Fermi level are averaged over about 0.1 eV, so beside a steep edge they take in its tail.", "The rest of the states lies in shells that aren't named, such as most elements' outer s, or in no orbital, as between the atoms. Most metals' empty p shells aren't projected on, so their neighbours' counts and shares take in part of that weight."], "values": {"filled_shells": {"Zr 4d": {"electrons_per_atom": 3.1, "centre_eV": -1.78, "lower_mark_eV": -3.7, "upper_mark_eV": -0.3}, "Ti 3d": {"electrons_per_atom": 2.8, "centre_eV": -1.62, "lower_mark_eV": -3.6, "upper_mark_eV": -0.2}, "Ru 4d": {"electrons_per_atom": 7.4, "centre_eV": -2.65, "lower_mark_eV": -3.9, "upper_mark_eV": -1.3}}, "states_at_the_fermi_level_per_eV_per_atom": 0.95, "mean_states_per_eV_per_atom_in_ranges_from_the_fermi_level": {"−1.5 to 0 eV": 0.99, "−0.3 to 0 eV": 1.13, "0 to 0.3 eV": 0.75, "0 to 1.5 eV": 0.8}, "shares_at_the_fermi_level_percent": {"Ti 3d": 34, "Zr 4d": 33, "Ru 4d": 17, "the rest": 16}, "states_at_the_fermi_level_per_eV_per_atom_of_its_element": {"Zr 4d": 0.93, "Ti 3d": 0.97, "Ru 4d": 0.49}}, "structure": {"origin_choice": 2, "cell": {"a": 3.171, "c": 10.227}, "sites": [["Zr", "2c", 0.25, 0.25, 0.106], ["Ti", "2c", 0.25, 0.25, 0.4126], ["Ru", "2c", 0.25, 0.25, 0.7254]], "relaxed_in": "r²SCAN", "starting_structure": "a calculated one from the Alexandria database"}, "ground_state": {"method": "r²SCAN", "program": "our DFT code", "energy_above_hull_meV_per_atom": 93, "magnetic_order": "none"}, "notes_on_the_results": {"notes": ["Within 1.5 eV of the Fermi level the density of states, per eV and atom and averaged over about 0.1 eV, is highest (1.46) at +1.25 eV. Within 1.5 eV of the Fermi level it is lowest (0.40) at +0.65 eV."]}, "run_times": {"this_property": ["Our DFT code, r²SCAN single point with density of states (6 atoms, 484 k-points, 3,087-point k-mesh for the density of states): 38 s on 4 vCPUs (Intel Xeon)."]}}